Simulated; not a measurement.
{"formula": "NaLi2MnO4", "space_group": "Pmn2_1", "property": "band gap", "method": {"name": "HSE06, without phonons or spin–orbit coupling", "program": "dft", "known_error": "In our tests on 44 magnetic insulators of 3d metals, HSE06 missed the measured gap, mostly an edge of absorption, by 0.7 eV on average, and was usually too wide."}, "notes": ["Excitations within a partly filled d shell can absorb light far below this gap.", "Coordinates of k are in the reciprocal axes of the conventional cell.", "The remaining notes are on the crystal's structure and ground state.", "r²SCAN+U can choose the wrong magnetic order, or give one to a crystal that really has none."], "structure": {"cell": {"a": 7.007, "b": 5.168, "c": 4.995}, "sites": [["Na", "2a", 0, 0.2095, 0], ["Li", "4b", 0.2486, 0.3186, 0.4842], ["Mn", "2a", 0, 0.8097, 0.4729], ["O", "2a", 0, 0.1339, 0.5327], ["O", "2a", 0, 0.7673, 0.136], ["O", "4b", 0.1981, 0.6716, 0.601]], "relaxed_in": "r²SCAN+U (U = 1.7 eV on Mn)", "starting_structure": "a calculated one from the Open Quantum Materials Database"}, "values": {"band_gap_eV": 3.63, "gap_type": "direct", "valence_top_at": "Γ", "conduction_bottom_at": "Γ", "least_direct_gap_eV": 3.63, "sizes_of_the_largest_moments_within_atomic_spheres_μB": {"Mn": 1.6}}, "ground_state": {"method": "r²SCAN+U", "program": "dft", "energy_above_hull_meV_per_atom": 46, "band_gap_eV": 2.22, "magnetic_order": "ferromagnetic"}, "notes_on_the_results": {"notes": ["Both edges belong to the majority spin.", "The valence bands are as high at a point near k = (0.25, 0, 0), to within 0.01 eV."]}, "run_times": {"this_property": ["HSE06 single point with band energies (16 atoms, 54 k-points, bands at 8 k-points, spin-polarised): 46 s on 16 vCPUs (AMD EPYC)."]}}